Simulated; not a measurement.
{"formula": "C3H7ClFN", "space_group": "P2_1/c", "property": "electric field gradients and quadrupole couplings", "method": {"name": "r²SCAN+rVV10", "program": "dft", "known_error": "In our tests on 74 crystals, 83 quadrupole couplings of various elements lay typically 10% from the measured ones, and within 25% four times in five, though small ones can be far off."}, "notes": ["The gradients are for atoms at rest. Vzz is the tensor's principal value of largest size. A coupling is the size of eQVzz/h, for the isotope's tabulated quadrupole moment Q (Stone, IAEA, INDC(NDS)-0833, 2021). A site's number counts its element's sites in the structure's order.", "Our tests had no ²H, and no ¹⁴N in a molecule. Where water or a CH₃, NH₃ or NH₄ group turns, a measured coupling is an average, and can be far smaller.", "The remaining notes are on the crystal's structure and ground state.", "In a crystal of molecules, the gap in r²SCAN+rVV10 was typically 35 to 45% narrower than by G₀W₀ in our tests."], "values": {"sites": {"C1": {"Vzz_1e21_V_per_m2": 5.43, "asymmetry": 0.3}, "C2": {"Vzz_1e21_V_per_m2": 3.99, "asymmetry": 0.32}, "C3": {"Vzz_1e21_V_per_m2": 3.76, "asymmetry": 0.31}, "H1": {"Vzz_1e21_V_per_m2": 2.72, "asymmetry": 0.04, "isotope": "2H", "quadrupole_coupling_size_MHz": 0.188, "highest_NQR_line_MHz": 0.143}, "H2": {"Vzz_1e21_V_per_m2": 2.78, "asymmetry": 0.04, "isotope": "2H", "quadrupole_coupling_size_MHz": 0.192, "highest_NQR_line_MHz": 0.146}, "H3": {"Vzz_1e21_V_per_m2": 2.63, "asymmetry": 0.09, "isotope": "2H", "quadrupole_coupling_size_MHz": 0.182, "highest_NQR_line_MHz": 0.141}, "H4": {"Vzz_1e21_V_per_m2": 2.66, "asymmetry": 0.03, "isotope": "2H", "quadrupole_coupling_size_MHz": 0.184, "highest_NQR_line_MHz": 0.139}, "H5": {"Vzz_1e21_V_per_m2": 2.58, "asymmetry": 0.04, "isotope": "2H", "quadrupole_coupling_size_MHz": 0.178, "highest_NQR_line_MHz": 0.136}, "H6": {"Vzz_1e21_V_per_m2": 2.53, "asymmetry": 0.02, "isotope": "2H", "quadrupole_coupling_size_MHz": 0.175, "highest_NQR_line_MHz": 0.132}, "H7": {"Vzz_1e21_V_per_m2": 2.49, "asymmetry": 0.02, "isotope": "2H", "quadrupole_coupling_size_MHz": 0.172, "highest_NQR_line_MHz": 0.13}, "N": {"Vzz_1e21_V_per_m2": -2.55, "asymmetry": 0.41, "isotope": "14N", "quadrupole_coupling_size_MHz": 1.26, "highest_NQR_line_MHz": 1.08}, "Cl": {"Vzz_1e21_V_per_m2": 3.5, "asymmetry": 0.32, "Vzz_axis": "along c", "isotope": "35Cl", "quadrupole_coupling_size_MHz": 6.92, "highest_NQR_line_MHz": 3.52}, "F": {"Vzz_1e21_V_per_m2": 27.9, "asymmetry": 0.03}}}, "structure": {"cell": {"a": 6.721, "b": 7.573, "c": 10.569, "beta": 121.37}, "sites": [["C", "4e", 0.0067, 0.1457, 0.1539], ["C", "4e", 0.0965, 0.701, 0.9552], ["C", "4e", 0.2389, 0.5685, 0.4164], ["H", "4e", 0.0646, 0.7064, 0.0459], ["H", "4e", 0.0638, 0.5694, 0.9079], ["H", "4e", 0.1447, 0.0665, 0.1576], ["H", "4e", 0.2726, 0.4551, 0.4885], ["H", "4e", 0.3004, 0.5453, 0.3404], ["H", "4e", 0.4265, 0.6898, 0.9679], ["H", "4e", 0.4402, 0.7151, 0.6206], ["N", "4e", 0.3398, 0.7347, 0.5066], ["Cl", "4e", 0.456, 0.3898, 0.1723], ["F", "4e", 0.09, 0.2019, 0.2993]], "relaxed_in": "r²SCAN+rVV10", "starting_structure": "a measured one from the Crystallography Open Database"}, "ground_state": {"method": "r²SCAN+rVV10", "program": "dft", "energy_above_hull_meV_per_atom": 226, "magnetic_order": "none"}, "notes_on_the_results": {"notes": ["By Löwdin's projections, Cl's p orbital along the axis of Vzz holds 1.84 electrons, and the two across it 1.93 each on average. These counts move charge from anions to cations, so they compare only between sites with like neighbours, and to about 0.03 electron. In our tests an imbalance of under 0.2 electron followed the gradient poorly.", "The remaining notes are on the crystal's structure and ground state.", "Its volume ends 7% smaller and its cell's b ends 9% shorter than in the measured structure from which it began. The calculation leaves out thermal and zero-point expansion."]}, "run_times": {"this_property": ["r²SCAN+rVV10 single point with electric field gradients (52 atoms, 90 k-points): 18 s on 16 vCPUs (AMD EPYC).", "r²SCAN+rVV10 single point (52 atoms, 90 k-points): 30 s on 16 vCPUs (AMD EPYC).", "Together these used 13 vCPU-minutes."]}}